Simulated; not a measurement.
{"formula": "Mn2FeIrP2", "space_group": "Pmc2_1", "property": "electric field gradients and quadrupole couplings", "method": {"name": "r²SCAN", "program": "dft", "known_error": "These runs use the DFT code's usual PAW data, as the ground state did."}, "notes": ["The gradients are for atoms at rest. Vzz is the tensor's principal value of largest size. A coupling is the size of eQVzz/h, for the isotope's tabulated quadrupole moment Q (Stone, IAEA, INDC(NDS)-0833, 2021). A site's number counts its element's sites in the structure's order.", "Spin–orbit coupling is left out, which can move the gradients at and beside Ir. In our tests it moved some heavy elements' by next to nothing, and Bi's in Bi₂Se₃ by over half.", "The gradients are those of the magnetic state, whose order, uneven filling of the orbitals or slight distortion can give a site a gradient or an asymmetry that the structure's symmetry forbids. Where it makes a site's atoms differ, the largest is given. An NQR line leaves out the hyperfine field of that order, which would split it.", "The remaining notes are on the crystal's structure and ground state.", "r²SCAN puts the magnetic metals Cr, Fe and Co too low in energy beside many of their compounds, so one that has been made can seem unstable, most of all where that element is among its competing phases.", "r²SCAN can give a metal moments that are too large, or that the real one lacks, and can choose the wrong order.", "r²SCAN's large moments on Mn made several metals' volumes over 5% too large in our tests."], "caution": "Some of these results are doubtful; see the notes after them.", "values": {"sites": {"Mn1": {"Vzz_1e21_V_per_m2": 1.22, "asymmetry": 0.59, "isotope": "55Mn", "quadrupole_coupling_size_MHz": 9.75, "highest_NQR_line_MHz": 2.76}, "Mn2": {"Vzz_1e21_V_per_m2": -2.63, "asymmetry": 0.04, "isotope": "55Mn", "quadrupole_coupling_size_MHz": 21.0, "highest_NQR_line_MHz": 6.29}, "Fe": {"Vzz_1e21_V_per_m2": 2.3, "asymmetry": 0.86}, "Ir": {"Vzz_1e21_V_per_m2": -4.87, "asymmetry": 0.02, "Vzz_axis": "towards a neighbouring P", "isotope": "191Ir", "quadrupole_coupling_size_MHz": 96.0, "highest_NQR_line_MHz": 48.0}, "P1": {"Vzz_1e21_V_per_m2": -3.13, "asymmetry": 0.51}, "P2": {"Vzz_1e21_V_per_m2": 1.05, "asymmetry": 0.26}}}, "structure": {"cell": {"a": 3.706, "b": 6.817, "c": 6.116}, "sites": [["Mn", "2a", 0, 0.0775, 0], ["Mn", "2b", 0.5, 0.4199, 0.0429], ["Fe", "2a", 0, 0.318, 0.3729], ["Ir", "2b", 0.5, 0.1841, 0.6737], ["P", "2a", 0, 0.3869, 0.7397], ["P", "2b", 0.5, 0.1403, 0.2918]], "relaxed_in": "r²SCAN", "starting_structure": "a calculated one, made by putting other elements into a structure from the Materials Project or the Crystallography Open Database and relaxing it with the learned potential PET-OMat"}, "ground_state": {"method": "r²SCAN", "program": "dft", "energy_above_hull_meV_per_atom": 19, "magnetic_order": "antiferromagnetic"}, "notes_on_the_results": {"notes": ["Among the atoms of Ir, Vzz lies along 2 different directions.", "By Löwdin's projections in the DFT code, Ir's d orbitals hold 8.18 electrons, and dxy + dx²−y² − (dxz + dyz)/2 − dz² is +0.02, with z along the axis of Vzz. These counts move charge from anions to cations, so they compare only between sites with like neighbours, and to about 0.03 electron. A positive imbalance makes Vzz more positive, but uneven p orbitals, which aren't counted, often outweigh it.", "The gradient at Ir is less sure than the known error says.", "At Mn1, Mn2, Fe, P1 and P2, a coarser mesh of k-points may change the gradient by up to a quarter, or by 0.04 × 10²¹ V/m² where it is small.", "Where the asymmetry is near 1, Vzz's sign and axis say little."]}, "run_times": {"this_property": ["r²SCAN single point with electric field gradients (24 atoms, 648 k-points, spin-polarised): 6.4 min on 16 vCPUs (Intel Xeon).", "r²SCAN single point with electric field gradients on a coarser k-mesh as a check (24 atoms, 294 k-points, spin-polarised): 1.9 min on 16 vCPUs (Intel Xeon).", "r²SCAN single point (24 atoms, 294 k-points, spin-polarised): 1.9 min on 16 vCPUs (AMD EPYC).", "Together these used 2.7 vCPU-hours."]}}